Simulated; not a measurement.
{"formula": "Sb2Se3", "space_group": "Pnma", "property": "a dopant's or impurity's charge states, levels and formation energy", "of": {"defect": "interstitial Ta"}, "series": ["Guests between the atoms in Sb2Se3 (Pnma)", "Ta between the atoms in different crystals"], "results": {"r²SCAN+rVV10": {"method": {"name": "r²SCAN+rVV10 supercell at one k-point, searched from several starting structures in PBEsol, with more supplied afterwards, corrected for its size, and set against HSE06's band edges, with the energies of the states that are stable or nearly so from a larger supercell of 120 atoms at four k-points", "program": "VASP 6.6.1 for the supercells and the alignment of the band edges, and our DFT code for the host's permittivities, gap in HSE06 and competing phases, with our own scripts for the search, the relaxations and the size correction", "known_error": "As it's run here, against 10 measured levels of interstitials (all in Si or Ge), this method was 0.08 eV off on average, or 7% of the gap (18% at worst), where guessing mid-gap is 27% off. Any that it didn't find in the gap (2) count as at its edge. That passed our mark. As it's run here, against 33 measured levels of 4d and 5d metals on a site (21 in Si or Ge), this method was 0.18 eV off on average, or 14% of the gap (35% at worst), and mostly too high, where guessing mid-gap is 26% off. Any that it didn't find in the gap (5) count as at its edge. That passed our mark. The tests of the method as it's run here weren't blind: the calculation, and our rules for which values count, were refined after results on those cases had been seen, though nothing was fitted to them. Formation energies were checked only for 8 interstitial 3d metals in Si, and were 0.43 eV (16%) from measured ones on average, and mostly too low.", "formation_energies": "They are VASP's, all lowered by 0.02 eV, which is our DFT code's difference from it on single points at a charge of +3, each with its own elements. That is because VASP's PAW files here are lighter."}, "values": {"host_band_gap_in_HSE06_eV": 1.41, "stable_charges": [5, 3, -1], "further_charges_may_be_stable": true, "transition_levels": [{"charges": "+5/+3", "above_valence_band_eV": 0.56, "below_conduction_band_eV": 0.86}, {"charges": "+3/-1", "above_valence_band_eV": 1.05, "below_conduction_band_eV": 0.36}], "formation_energy_with_fermi_level_at_valence_band_top_eV": {"+5": -1.58, "+4": -0.78, "+3": -0.47, "+2": 0.64, "+1": 1.63, "0": 2.92, "-1": 3.72}, "formation_energy_with_fermi_level_in_mid_gap_eV": 1.65, "growth_for_these_energies": {"favours_the_defect": "most", "chemical_potentials_from_elements_at_0_K_eV": {"Ta": -1.85}, "in_equilibrium_with": ["elemental Sb", "solid TaSe₂ from the Materials Project"]}, "capture_of_a_carrier": {"check_of_the_relaxation_energy": {"method": "r²SCAN+rVV10 in VASP, on its own structures, corrected for each cell's size", "in_the_first_supercell_at_one_k_point_eV": 0.38, "in_120_atoms_with_four_k_points_eV": 0.18, "note": "If the defect's level is nearly degenerate, those four can hide a real Jahn–Teller distortion, and that cell's value may itself be too low."}, "doubt": "In r²SCAN+rVV10 a larger supercell with four k-points makes the relaxation energy 53% lower. If the defect's level is nearly degenerate, those four can hide a real Jahn–Teller distortion, and that cell's value may itself be too low. Neither cell's value is known to be right. This capture's own is the first cell's, so it and the distance, Huang–Rhys factor, barrier and emission that go with it can't be trusted. The zero-phonon line doesn't depend on it.", "charge_before": 4, "captures": "hole", "zero_phonon_line_eV": 0.8, "relaxation_energy_eV": 0.38, "mean_phonon_energy_meV": 20, "huang_rhys_factor": null, "classical_barrier_to_nonradiative_capture_eV": null, "emission_peak_if_radiative_eV": null, "emission_width_at_300_K_eV": null}}, "bader_charges": {"method": "Bader's partition of r²SCAN+rVV10's density in our DFT code, on VASP's structures and spins, in units of e. They are usually much smaller than formal charges.", "by_the_cell's_charge": {"+5": {"guest": 1.84, "nearest_neighbours": [{"element": "Sb", "count": 1, "mean_charge": 0.84, "in_the_perfect_crystal": 1.0}, {"element": "Se", "count": 5, "mean_charge": -0.7, "in_the_perfect_crystal": -0.68}]}, "+3": {"guest": 1.8, "nearest_neighbours": [{"element": "Sb", "count": 1, "mean_charge": 0.46, "in_the_perfect_crystal": 1.01}, {"element": "Se", "count": 5, "mean_charge": -0.73, "in_the_perfect_crystal": -0.68}]}, "−1": {"guest": 1.53, "nearest_neighbours": [{"element": "Sb", "count": 1, "mean_charge": 0.55, "in_the_perfect_crystal": 1.01}, {"element": "Se", "count": 4, "mean_charge": -0.75, "in_the_perfect_crystal": -0.67}]}}}, "second_code": {"method": "Our DFT code repeated the stable states in r²SCAN+rVV10 as single points on VASP's structures and spins, with its own PAW files and its own energies of the elements. It then searched each for a lower electronic state, with the spin free and the atoms held. The structures, the band edges, any change in a larger supercell and any hydrogen-like estimate are taken from the first calculation, so those aren't checked.", "levels_above_valence_band": {"(+5/+3)": {"VASP_eV": 0.56, "dft_eV": 0.57, "difference_as_percent_of_the_gap": 1.1}, "(+3/−1)": {"VASP_eV": 1.05, "dft_eV": 1.06, "difference_as_percent_of_the_gap": 0.9}}, "formation_energy_from_the_elements_in_mid_gap": {"VASP_eV": -0.18, "dft_eV": -0.2, "difference_as_percent": -11.1}, "search_by_charge": {"+5": "It found no state more than 0.05 eV lower.", "+3": "It found no state more than 0.05 eV lower.", "−1": "It found no state more than 0.05 eV lower."}}, "g0w0": {"method": "Our DFT code ran G₀W₀ from r²SCAN, without spin–orbit coupling, on the host's own cell, with a k-mesh of 4×2×2, and on the defect's closed shells, with the supercell's 60 sites and one k-point. A closed shell's quasiparticle gives the level with the atoms held, and our own code corrects that for the cell's size, taking its charge as a point. VASP's energy of the relaxation that follows is added where an electron leaves, and subtracted where one arrives. A level that takes several electrons at once is the mean of its steps. These levels weren't converged in the cell's size or checked against measurements, and a d or f level can depend strongly on the functional from which G₀W₀ starts.", "host's_gap_eV": 1.41, "levels": {"(+3/−1)": {"r²SCAN+rVV10's_level_as_percent_of_HSE06's_gap": 74, "no_value_in_G₀W₀": "Some of the charge went to a band."}}}}, "HSE06": {"method": {"name": "HSE06 supercell at one k-point, with the atoms relaxed from where r²SCAN+rVV10 left them after a search in PBEsol, and from the structures that were supplied afterwards, and corrected for its size, with r²SCAN+rVV10's changes of energy in a larger supercell of 120 atoms at four k-points", "program": "Our DFT code, after the semilocal runs in VASP 6.6.1, with our own scripts for the search, the relaxations and the size correction", "known_error": "As it's run here, against 9 measured levels of interstitials (all in Si or Ge), this method was 0.13 eV off on average, or 12% of the gap (28% at worst), where guessing mid-gap is 26% off. Any that it didn't find in the gap (2) count as at its edge. That missed our pass mark, since it lacked over a fifth of the levels. It gave no value for 1 more. As it's run here, against 33 measured levels of 4d and 5d metals on a site (21 in Si or Ge), this method was 0.12 eV off on average, or 10% of the gap (32% at worst), and mostly too high, where guessing mid-gap is 26% off. Any that it didn't find in the gap (6) count as at its edge. That passed our mark. The tests of the method as it's run here weren't blind: the calculation, and our rules for which values count, were refined after results on those cases had been seen, though nothing was fitted to them."}, "values": {"host_band_gap_eV": 1.44, "stable_charges": [5, 3, 2, 1, -1], "further_charges_may_be_stable": true, "transition_levels": [{"charges": "+5/+3", "above_valence_band_eV": 0.61, "below_conduction_band_eV": 0.84}, {"charges": "+3/+2", "above_valence_band_eV": 1.07, "below_conduction_band_eV": 0.38}, {"charges": "+2/+1", "above_valence_band_eV": 1.13, "below_conduction_band_eV": 0.31}, {"charges": "+1/-1", "above_valence_band_eV": 1.14, "below_conduction_band_eV": 0.31}]}}, "DD-RSH-CAM": {"method": {"name": "DD-RSH-CAM supercell at one k-point, with the atoms relaxed from where r²SCAN+rVV10 left them after a search in PBEsol, and from the structures that were supplied afterwards, and corrected for its size, with r²SCAN+rVV10's changes of energy in a larger supercell of 120 atoms at four k-points", "program": "Our DFT code, after the semilocal runs in VASP 6.6.1, with our own scripts for the search, the relaxations and the size correction", "known_error": "As it's run here, against 9 measured levels of interstitials (all in Si or Ge), this method was 0.23 eV off on average, or 20% of the gap (54% at worst), and mostly too high, where guessing mid-gap is 26% off. Any that it didn't find in the gap (2) count as at its edge. That missed our pass mark, since it lacked over a fifth of the levels. It gave no value for 1 more. As it's run here, against 31 measured levels of 4d and 5d metals on a site (21 in Si or Ge), this method was 0.17 eV off on average, or 13% of the gap (32% at worst), and mostly too high, where guessing mid-gap is 25% off. Any that it didn't find in the gap (6) count as at its edge. That passed our mark. It gave no value for 2 more. The tests of the method as it's run here weren't blind: the calculation, and our rules for which values count, were refined after results on those cases had been seen, though nothing was fitted to them."}, "values": {"host_band_gap_eV": 1.37, "stable_charges": [5, 3, 2, -1], "further_charges_may_be_stable": true, "transition_levels": [{"charges": "+5/+3", "above_valence_band_eV": 0.56, "below_conduction_band_eV": 0.81}, {"charges": "+3/+2", "above_valence_band_eV": 1.02, "below_conduction_band_eV": 0.35}, {"charges": "+2/-1", "above_valence_band_eV": 1.09, "below_conduction_band_eV": 0.28}]}}}, "agreement": "The functionals r²SCAN+rVV10, HSE06 and DD-RSH-CAM agree that this defect can turn positive (a donor level) or negative (an acceptor level), but not on its charges: in r²SCAN+rVV10 it is stable at a charge of +5, +3 and −1; in HSE06 at +5, +3, +2, +1 and −1; in DD-RSH-CAM at +5, +3, +2 and −1. A level counts here however deep it is, and needn't dope the crystal. Further charges may be stable in each. Of the levels that can be compared, (+5/+3) differs most: r²SCAN+rVV10, HSE06 and DD-RSH-CAM put it 40%, 42% and 41% of the way up their gaps, and differ by 2% of the gap. These results aren't independent: they share the structures that were supplied, the hybrids otherwise start from r²SCAN+rVV10's structures and spins, or from each other's, and try no other charge, and r²SCAN+rVV10 takes HSE06's band edges.", "formation_energy_from_the_elements_in_mid_gap": {"about": "The guest comes from its element at 0 K, and any atom that it replaces returns to its own, so no compound limits their chemical potentials. The Fermi level is in the middle of HSE06's gap, and each method has its own lowest charge there. The elements have r²SCAN's structures and magnetic orders in each method, but for weak moments and moves worth under 0.05 eV, and any change that r²SCAN found in a larger supercell is added in each. Unless it's noted otherwise, the r²SCAN and rev-vdW-DF2 values are VASP's, shifted by our DFT code's difference from it on single points in r²SCAN. The HSE06 value comes from the same code and supercells as its levels, with no dispersion forces. The rev-vdW-DF2 value comes from single points in VASP on r²SCAN's structures and spins, at each charge within 0.5 eV of the lowest in r²SCAN. HSE06's and rev-vdW-DF2's formation energies haven't been checked against measurements. HSE06's value rests on elemental Ta, and a hybrid is poorly suited to a metal with partly filled d bands.", "r²SCAN+rVV10": {"program": "VASP, shifted towards our DFT code", "charge": 3, "energy_eV": -0.2}, "HSE06": {"program": "our DFT code", "charge": 3, "energy_eV": -0.24, "by_charge_with_fermi_level_at_valence_band_top_eV": {"+5": -3.62, "+3": -2.41, "+2": -1.34, "+1": -0.21, "−1": 2.06}}, "rev-vdW-DF2": {"program": "VASP, shifted towards our DFT code", "charge": 3, "energy_eV": -0.12}, "agreement": {"on_the_sign": "they agree", "spread_eV": 0.12, "spread_as_percent_of_the_mean_size": 64}}, "explaining_quantities": {"about": "These are for the first supercell, and the charges that came out stable, except those whose energy is only an estimate. Each functional relaxes from the last one's structure, and stops once it's predicted to gain under 8 meV more (16 in r²SCAN, after its first step), so distances may be a few hundredths of an Å off its own minimum, or still the last one's. One k-point can split bonds that should be equal, by as much as 6% for a soft centre in a narrow gap, and so a splitting of that size doesn't show a real distortion. A guest's move off its site may be false too. Orbitals are Kohn–Sham ones at the supercell's one k-point, which misses the band edges, and count from that functional's own valence-band top with no correction for the cell's charge, so they aren't transition levels. The nearest atoms needn't all be bonded.", "host_band_edges_on_r²SCAN+rVV10's_structure_with_the_mean_potentials_aligned": {"r²SCAN+rVV10": {"valence_band_top_eV": 0.0, "conduction_band_bottom_eV": 1.09}, "HSE06": {"valence_band_top_eV": -0.21, "conduction_band_bottom_eV": 1.21}}, "host_static_permittivity_in_r²SCAN_principal_values": [12.8, 101.4, 108.6], "r²SCAN+rVV10": {"moments_and_shares": "within VASP's atomic spheres", "by_charge": {"+5": {"nearest_atoms_Å": {"Se": [2.41, 2.58, 2.58, 2.62, 2.65], "Sb": [2.85]}, "largest_move_of_a_host_atom_Å": 0.81, "the_cell's_moment_μB": 0, "highest_filled_orbital": {"eV": -0.13, "percent_on_the_guest": 1}, "lowest_empty_orbital": {"eV": 0.97, "percent_on_the_guest": 53}}, "+3": {"nearest_atoms_Å": {"Se": [2.41, 2.45, 2.57, 2.64, 2.87], "Sb": [2.82]}, "largest_move_of_a_host_atom_Å": 2.11, "the_cell's_moment_μB": 0, "highest_filled_orbital": {"eV": -0.06, "percent_on_the_guest": 4}, "lowest_empty_orbital": {"eV": 1.06, "percent_on_the_guest": 46}}, "-1": {"nearest_atoms_Å": {"Se": [2.38, 2.58, 2.68, 2.7], "Sb": [2.82]}, "largest_move_of_a_host_atom_Å": 1.1, "the_cell's_moment_μB": 0, "highest_filled_orbital": {"eV": 0.38, "percent_on_the_guest": 6}, "lowest_empty_orbital": {"eV": 1.26, "percent_on_the_guest": 20}}}}, "HSE06": {"moments_and_shares": "Hirshfeld's and Voronoi's, in our DFT code", "by_charge": {"+5": {"nearest_atoms_Å": {"Se": [2.4, 2.57, 2.57, 2.62, 2.65], "Sb": [2.86]}, "largest_move_of_a_host_atom_Å": 0.8, "the_cell's_moment_μB": 0, "highest_filled_orbital": {"eV": -0.11, "percent_on_the_guest": 1}, "lowest_empty_orbital": {"eV": 1.38, "percent_on_the_guest": 38}}, "+3": {"nearest_atoms_Å": {"Se": [2.4, 2.45, 2.57, 2.63, 2.86], "Sb": [2.82]}, "largest_move_of_a_host_atom_Å": 2.13, "the_cell's_moment_μB": 0, "highest_filled_orbital": {"eV": -0.05, "percent_on_the_guest": 2}, "lowest_empty_orbital": {"eV": 1.45, "percent_on_the_guest": 29}}, "+2": {"nearest_atoms_Å": {"Se": [2.42, 2.49, 2.62, 2.66, 2.84], "Sb": [2.81]}, "largest_move_of_a_host_atom_Å": 2.16, "the_cell's_moment_μB": 1, "moment_on_the_guest_μB": 0.63, "highest_filled_orbital": {"eV": 0.76, "percent_on_the_guest": 39}, "lowest_empty_orbital": {"eV": 1.69, "percent_on_the_guest": 6}}, "+1": {"nearest_atoms_Å": {"Se": [2.34, 2.44, 2.53, 2.56], "Sb": [2.78]}, "largest_move_of_a_host_atom_Å": 1.94, "the_cell's_moment_μB": 0, "highest_filled_orbital": {"eV": 0.07, "percent_on_the_guest": 6}, "lowest_empty_orbital": {"eV": 1.71, "percent_on_the_guest": 4}}, "-1": {"nearest_atoms_Å": {"Se": [2.34, 2.61, 2.71, 2.71], "Sb": [2.81]}, "largest_move_of_a_host_atom_Å": 1.06, "the_cell's_moment_μB": 0, "highest_filled_orbital": {"eV": 0.42, "percent_on_the_guest": 6}, "lowest_empty_orbital": {"eV": 1.74, "percent_on_the_guest": 10}}}}, "DD-RSH-CAM": {"moments_and_shares": "Hirshfeld's and Voronoi's, in our DFT code", "by_charge": {"+5": {"nearest_atoms_Å": {"Se": [2.39, 2.57, 2.57, 2.61, 2.65], "Sb": [2.88]}, "largest_move_of_a_host_atom_Å": 0.8, "the_cell's_moment_μB": 0, "highest_filled_orbital": {"eV": -0.12, "percent_on_the_guest": 1}, "lowest_empty_orbital": {"eV": 1.3, "percent_on_the_guest": 35}}, "+3": {"nearest_atoms_Å": {"Se": [2.4, 2.45, 2.57, 2.63, 2.86], "Sb": [2.82]}, "largest_move_of_a_host_atom_Å": 2.13, "the_cell's_moment_μB": 0, "highest_filled_orbital": {"eV": -0.05, "percent_on_the_guest": 4}, "lowest_empty_orbital": {"eV": 1.38, "percent_on_the_guest": 29}}, "+2": {"nearest_atoms_Å": {"Se": [2.42, 2.49, 2.62, 2.65, 2.86], "Sb": [2.82]}, "largest_move_of_a_host_atom_Å": 2.15, "the_cell's_moment_μB": 1, "moment_on_the_guest_μB": 0.63, "highest_filled_orbital": {"eV": 0.72, "percent_on_the_guest": 39}, "lowest_empty_orbital": {"eV": 1.61, "percent_on_the_guest": 7}}, "-1": {"nearest_atoms_Å": {"Se": [2.36, 2.6, 2.69, 2.7], "Sb": [2.82]}, "largest_move_of_a_host_atom_Å": 1.08, "the_cell's_moment_μB": 0, "highest_filled_orbital": {"eV": 0.41, "percent_on_the_guest": 6}, "lowest_empty_orbital": {"eV": 1.63, "percent_on_the_guest": 12}}}}}, "structure": {"host": {"relaxed_in": "r²SCAN+rVV10", "relaxed_by": "our DFT code", "cell": {"a": 12.011, "b": 3.989, "c": 11.609}, "sites": [["Sb", "4c", 0.0304, 0.25, 0.171], ["Sb", "4c", 0.3552, 0.25, 0.9615], ["Se", "4c", 0.0531, 0.25, 0.6286], ["Se", "4c", 0.2104, 0.25, 0.3061], ["Se", "4c", 0.3721, 0.25, 0.5542]], "starting_structure": "a measured one from the Crystallography Open Database"}, "defect_in_r²SCAN+rVV10": {"supercell_vectors_Å": [[0.0, 0.0, -11.609], [0.0, -11.966, 0.0], [-12.011, 0.0, 0.0]], "the_16_nearest_atoms_from_the_guest_by_charge_Å": {"+5": [["Se", -0.99, 0.0, 2.19], ["Se", 1.72, 1.92, -0.06], ["Se", 1.7, -1.94, 0.0], ["Se", -1.71, 1.79, -0.84], ["Se", -1.75, -1.79, -0.86], ["Sb", 0.69, -0.03, -2.77], ["Sb", -3.32, 0.02, 0.35], ["Sb", 2.93, 0.03, 2.46], ["Se", -0.87, -3.92, 2.09], ["Sb", 0.73, 4.02, -2.07], ["Se", -0.1, 2.05, -4.1], ["Se", 3.17, -0.02, -3.31], ["Se", -0.88, 3.99, 2.08], ["Se", -0.09, -2.09, -4.11], ["Sb", 0.72, -4.09, -2.06], ["Sb", 4.19, -1.96, -1.08]], "+3": [["Se", -2.05, 0.32, -1.22], ["Se", -0.53, -1.7, 1.68], ["Se", 1.32, -1.61, -1.51], ["Se", -0.44, 1.95, 1.72], ["Sb", 2.3, 1.16, 1.14], ["Se", 1.19, 1.96, -1.73], ["Sb", -0.96, -1.9, -2.92], ["Sb", 0.62, -3.84, 0.42], ["Sb", -1.06, 2.34, -3.08], ["Sb", 0.54, 4.15, 0.38], ["Se", -1.66, -3.82, -1.02], ["Sb", -3.29, 0.15, 2.83], ["Se", 2.66, 0.16, 3.55], ["Sb", 2.55, 0.21, -3.74], ["Se", 4.62, 0.08, 0.22], ["Se", -1.69, 4.17, -1.07]], "-1": [["Se", 2.03, -0.03, -1.24], ["Se", -0.91, 0.1, 2.41], ["Se", -1.77, -1.93, -0.59], ["Se", -1.85, 1.88, -0.59], ["Sb", -1.4, -0.02, -2.45], ["Sb", 1.23, -2.48, 1.12], ["Sb", 1.3, 2.51, 1.06], ["Se", 1.39, 4.02, -1.58], ["Se", -0.79, -3.9, 2.23], ["Se", 1.39, -4.02, -1.67], ["Se", 2.25, 1.92, 3.49], ["Se", -0.74, 3.96, 2.16], ["Se", 2.21, -1.97, 3.54], ["Sb", -1.04, 3.88, -2.45], ["Sb", 2.43, 1.98, -3.56], ["Sb", 2.43, -2.03, -3.54]]}}}, "notes": {"on all the methods": ["Charges from +5 to −1 were calculated, in a supercell of 60 atoms whose images lie 11.6 Å apart. There, at one mean-value k-point, away from Γ, VASP relaxed 267 defect structures with PBEsol, and then, with r²SCAN+rVV10, the best at each charge that the defect held. A relaxation stops, often at its first step in the second functional, once it is predicted to gain under 4 meV more in the first or 8 meV in the second (16 after its first step), and that gain is counted. One that runs out of steps may have up to 50 meV left. The size correction (after Kumagai and Oba) uses a static permittivity of 13 to 109 by axis. Of the structures in PBEsol, 168 began from random places, at charges of +5, +4, +3, +2, +1, 0 and −1, and twelve of these came to no usable end. An earlier best structure at each such charge was also relaxed further in PBEsol, towards a tolerance of 0.2 meV. Where PBEsol left other forms near the best there, the lowest few were relaxed in r²SCAN+rVV10 too. Last, nine in PBEsol began from the best structure of a nearby charge. That stage, with its finds carried to nearby charges, lowered the first supercell's own state by 0.40 eV at +2, 0.44 eV at +1, 0.11 eV at 0 and 0.18 eV at −1. Since the first supercell's size can decide between close structures, three more of them, at charges of +5, +4 and +2, were relaxed in r²SCAN+rVV10 in a larger one too. No clearly lower state came of that. After all that, one more structure was supplied, since other runs of ours suggested a lower state or a further stable charge. At +3 there was one that we had reached by relaxations, at this charge or others, in a further search of spins on some of the structures that this study had found in PBEsol. That one was relaxed in r²SCAN+rVV10 in the first supercell and, if it was sound there, in the larger one, which decides. That lowered r²SCAN+rVV10's own state by 0.73 eV at +3. Each form that we had reached so was also tried in PBEsol at any nearby charge where it seemed promising, and only the best were supplied.", "But for what was supplied, only its likeliest places and some random ones were calculated, so a lower one may have been missed.", "A guest that takes a host atom's site, and leaves that atom between the others, can count as this defect too, but the search often misses such forms. The values aren't compared with those of the two as separate defects, which may cost less.", "Only the nearest neighbours are listed, so longer bonds may be left out.", "Every value leaves out spin–orbit coupling, which in r²SCAN+rVV10 narrows the host's gap by 0.09 eV (8%). It is strong in the 5d shell of Ta, so any level or spin that involves that shell is less sure.", "The host was relaxed with its symmetry kept. On a coarser k-mesh that both codes took, VASP's gap with the supercell's PAW files differs from our DFT code's in HSE06 by −0.030 eV (−2.1%), and in DD-RSH-CAM by −0.054 eV (−4.0%). The conduction-band bottom is set by our DFT code's gap, so depths below it from VASP's cells would change by as much against VASP's own.", "DD-RSH-CAM's share of exact exchange comes from the electronic permittivity in r²SCAN, and wasn't made self-consistent. Fitted to the screening in the random-phase approximation on r²SCAN's bands, its inverse range is 1.19 Å⁻¹.", "The search can still miss a lower structure. In 91 settled defects of a random sample, twelve further random starting structures at each charge that they held lowered the least energy at some Fermi level by over 0.1 eV in 11, in r²SCAN's first supercell. The median of those falls was 0.4 eV (17% of the gap), and the largest 1.9 eV. Counting unstable charges too, 27 of 424 states fell by over 0.1 eV. This record's search had one more round than was tested there, and how often that still misses a structure wasn't measured.", "At a charge of +2, +1, 0 and −1, the search's last stage replaced its earlier state, for a gain of under 0.5 eV. That earlier state could still be the lower in a larger supercell or a hybrid.", "To scale any error here, 0.1 eV is 7.1% of this crystal's gap in HSE06. The tests and other runs of ours that the methods' notes cite mostly used earlier builds of the programs."], "on r²SCAN+rVV10": ["Aligned by the mean electrostatic potential, HSE06's valence-band top lies 0.21 eV below r²SCAN+rVV10's, and its conduction-band bottom 0.12 eV above r²SCAN+rVV10's, whose gap is 1.09 eV with the supercell's settings. Unless it is said below, a deep level stays put while those edges move, so its depth changes by that edge's shift.", "With r²SCAN+rVV10, VASP also relaxed the states that are stable or nearly so in a larger supercell, of 120 atoms whose images lie 16.7 Å apart, and corrected them likewise. That changed their energies by +0.53 eV at +5, +0.22 eV at +4, −0.03 eV at +3, −0.07 eV at +2, +0.22 eV at +1, +0.07 eV at 0 and +0.14 eV at −1. In that cell they and the perfect crystal were last relaxed with four k-points in place of one, which by itself changed their energies by up to 0.03 eV. The results include those changes, while the structures and the relaxation that follows a capture are the first cell's. Any other charge takes the change of the nearest one that was repeated. Counting from the valence-band top, the first cell alone gave (+5/+3) at 0.83 eV; (+3/+1) at 0.93 eV; (+1/−1) at 1.08 eV. A still larger cell might move (+5/+3) and the formation energy by up to as much again, either way.", "The level (+5/+3) takes more than one electron at once (negative U), and there the charge +4 lies 0.24 eV higher. The level (+3/−1) takes more than one electron at once (negative U), and there the charge +2 lies 0.06 eV higher, +1 lies 0.00 eV higher and 0 lies 0.25 eV higher.", "At a charge of +3, it has 5 Se at 2.41 to 2.87 Å and 1 Sb at 2.82 Å, and one Sb atom has moved 2.1 Å away from it. At a charge of +5, it has 5 Se at 2.41 to 2.65 Å and 1 Sb at 2.85 Å, and one Sb atom has moved 0.8 Å away from it. At a charge of −1, it has 4 Se at 2.38 to 2.70 Å and 1 Sb at 2.82 Å, and 2 Sb atoms have moved 1.1 Å away from it.", "At a charge of +1 it or the atoms near it can rearrange, but the best such structure that was found misses being stable by 0.00 eV where it comes nearest: it has 4 Se at 2.35 to 2.58 Å and 1 Sb at 2.79 Å, and one Sb atom has moved 1.9 Å away from it.", "From its element at 0 K, whatever else that would form, it costs 1.85 eV less.", "At a charge of +4 the defect can capture a hole from the valence-band top, which frees 0.80 eV. The atoms then move, by 5.9 amu^½ Å in mass-weighted distance, and give 0.38 eV to phonons. Of that relaxation, 0.30 eV is the correction for the cell's size, mostly for the ions' polarisation beyond it. The motion and its forces are only those within the cell. By the forces that set off that motion, the phonons' mean energy is 20 meV. Any error in HSE06's gap passes into these energies. This capture is at the level (+5/+4), 0.80 eV above the valence-band top and 0.61 eV below the conduction-band bottom. That isn't among the levels above, since the state at a charge of +4 misses being stable by 0.24 eV where it comes nearest. In that state, with one unpaired electron and 67% of the atoms' spin on one Ta, it has 5 Se at 2.40 to 2.71 Å and 1 Sb at 2.88 Å, and one Sb atom has moved 0.7 Å away from it. This isn't the light of a transition within Ta's own d or f shells, which wasn't calculated. In our tests of an earlier version of this method in GaN, emission peaks were 0.15 to 0.9 eV too low, or 4 to 26% of its gap. In r²SCAN+rVV10 a larger supercell with four k-points makes the relaxation energy 53% lower. If the defect's level is nearly degenerate, those four can hide a real Jahn–Teller distortion, and that cell's value may itself be too low. Neither cell's value is known to be right. This capture's own is the first cell's, so it and the distance, Huang–Rhys factor, barrier and emission that go with it can't be trusted. The zero-phonon line doesn't depend on it.", "Where Ta has a partly filled d or f shell, its levels are less sure, since r²SCAN misplaces such a shell. At a charge of +5 the correction for the cell's size is 0.3 eV. It takes the charge as a point, and hasn't been tested here at so high a charge, so what rests on that state is less sure than usual. The study stops at a charge of −1, though the defect may have room for more electrons. So a level may be missing, and the formation energy too high where the Fermi level is high. Runs beyond it were made, but some didn't settle or moved atoms too far out for this cell.", "With the Fermi level less than 0.32 eV above the valence-band top its energy is below zero, so it would form until it had pushed the Fermi level back.", "The chemical potentials rest on energies at 0 K in r²SCAN+rVV10, by our DFT code, of the elements, the host and any competing phases, each relaxed within its symmetry and searched for lower magnetic states in small cells. Those phases were picked from lists of known and predicted crystals by earlier calculations and learned potentials' estimates, so one may have been missed. Unmeasured cells that seem to be only the host with a little of the guest weren't counted.", "At a charge of +3 it has pushed one Sb so far that it may have taken that atom's site, and left that atom as the interstitial. The two may then cost less apart."], "on HSE06": ["Our DFT code then relaxed the perfect cell and nine of the defect's structures in HSE06, on the same lattice but without dispersion forces. The perfect cell's atoms moved by up to 0.03 Å, which gained 0.14 eV, and the defect's structures were given the same moves beforehand. The valence-band top and the gap of 1.44 eV are HSE06's by our DFT code for the crystal's own cell, whose atoms were relaxed likewise, but on a k-mesh and with its symmetry kept. That widened the gap by 0.03 eV.", "At each structure's end our DFT code searched for a lower electronic state, with the net spin free. The atoms were held in that search, so it can miss a state that is lower only once they have moved. For the states that count it found none more than 0.03 eV lower.", "Last, this hybrid relaxed the defect straight from each supplied structure. At +3 that gave the state that counts, whose gain on relaxing is from there.", "With r²SCAN+rVV10, VASP also relaxed the states that are stable or nearly so in a larger supercell, of 120 atoms whose images lie 16.7 Å apart, and corrected them likewise. That changed their energies by +0.53 eV at +5, +0.22 eV at +4, −0.03 eV at +3, −0.07 eV at +2, +0.22 eV at +1, +0.07 eV at 0 and +0.14 eV at −1. In that cell they and the perfect crystal were last relaxed with four k-points in place of one, which by itself changed their energies by up to 0.03 eV. HSE06 wasn't run in that cell, and its energies at those charges are given the same changes. A still larger cell might move a level by up to as much again, either way. Any other charge takes the change of the nearest one that was repeated.", "As the Fermi level rises through the gap, the defect's charge goes from +5 to +3, then +2, then +1, then −1. (+5/+3) lies 0.61 eV above the valence-band top and 0.84 eV below the conduction-band bottom. It takes more than one electron at once (negative U), and there the charge +4 lies 0.17 eV higher. (+3/+2) lies 1.07 eV above the valence-band top and 0.38 eV below the conduction-band bottom. (+2/+1) lies 1.13 eV above the valence-band top and 0.31 eV below the conduction-band bottom. (+1/−1) lies 1.14 eV above the valence-band top and 0.31 eV below the conduction-band bottom. It takes more than one electron at once (negative U), and there the charge 0 lies 0.30 eV higher by a hydrogen-like estimate.", "Counting from the valence-band top, the study from r²SCAN+rVV10's energies, in HSE06's gap of 1.41 eV on r²SCAN's structure, has (+5/+3) at 0.56 eV; (+3/−1) at 1.05 eV.", "At a charge of +3, it has 5 Se at 2.40 to 2.86 Å and 1 Sb at 2.82 Å, and one Sb atom has moved 2.1 Å away from it. At a charge of +2, with one unpaired electron and 61% of the atoms' spin on one Ta, it has 5 Se at 2.42 to 2.84 Å and 1 Sb at 2.81 Å, and one Sb atom has moved 2.2 Å away from it. At a charge of +5, it has 5 Se at 2.40 to 2.65 Å and 1 Sb at 2.86 Å, and one Sb atom has moved 0.8 Å away from it. At a charge of +1, it has 4 Se at 2.34 to 2.56 Å and 1 Sb at 2.78 Å, and one Sb atom has moved 1.9 Å away from it. At a charge of −1, it has 4 Se at 2.34 to 2.71 Å and 1 Sb at 2.81 Å, and 2 Sb atoms have moved 1.1 Å away from it.", "The defect's own relaxation in HSE06 gained 0.08 eV at +5, 0.07 eV at +4, 0.03 eV at +3, 0.08 eV at +2, 0.07 eV at +1, 0.06 eV at 0 and 0.12 eV at −1.", "The following capture's numbers are only for information, and aren't settled, since one of its two states isn't counted as stable. At a charge of +4 the defect can capture a hole from the valence-band top, which frees 0.77 eV. The atoms then move, by 5.3 amu^½ Å in mass-weighted distance, and give 0.38 eV to phonons, so the emission peaks at 0.40 eV. Of that relaxation, 0.28 eV is the correction for the cell's size, mostly for the ions' polarisation beyond it. The motion and its forces are only those within the cell. By the forces that set off that motion, the phonons' mean energy is 22 meV, and so the Huang–Rhys factor is 17. That makes the band 0.22 eV wide at half its height in the cold, and 0.34 eV at 300 K. The two states' parabolas cross 0.10 eV up, which is the classical barrier to capture without light. Any error in HSE06's gap passes into these energies. This capture is at the level (+5/+4), 0.77 eV above the valence-band top and 0.67 eV below the conduction-band bottom. That isn't among the levels above, since the state at a charge of +4 misses being stable by 0.17 eV where it comes nearest. In that state, with one unpaired electron and 65% of the atoms' spin on one Ta, it has 5 Se at 2.38 to 2.70 Å and 1 Sb at 2.88 Å, and one Sb atom has moved 0.7 Å away from it.", "Where Ta has a partly filled d or f shell, its levels are less sure, since its starting structures and spins come mostly from semilocal functionals, and a hybrid too can misplace such a shell. At a charge of +5 the correction for the cell's size is −0.1 eV. It takes the charge as a point, and hasn't been tested here at so high a charge, so what rests on that state is less sure than usual. The study stops at a charge of −1, though the defect may have room for more electrons. So a level may be missing where the Fermi level is high. Runs beyond it were made, but some didn't settle or moved atoms too far out for this cell.", "The charge +2 is stable by only 0.03 eV, which is within this method's error, so it may not be stable at all.", "At a charge of +3 and +2 it has pushed one Sb so far that it may have taken that atom's site, and left that atom as the interstitial. The two may then cost less apart."], "on DD-RSH-CAM": ["Our DFT code then relaxed the perfect cell and nine of the defect's structures in DD-RSH-CAM, on the same lattice but without dispersion forces. The perfect cell's atoms moved by up to 0.03 Å, which gained 0.07 eV, and the defect's structures were given the same moves beforehand. The valence-band top and the gap of 1.37 eV are DD-RSH-CAM's by our DFT code for the crystal's own cell, whose atoms were relaxed likewise, but on a k-mesh and with its symmetry kept. That widened the gap by 0.02 eV. DD-RSH-CAM's share of exact exchange falls from 100% at short range to 7% at long range, which is the inverse of the crystal's electronic permittivity, and is half way between at 0.4 Å.", "At each structure's end our DFT code searched for a lower electronic state, with the net spin free. The atoms were held in that search, so it can miss a state that is lower only once they have moved. For the states that count it found none more than 0.03 eV lower.", "Last, this hybrid relaxed the defect straight from each supplied structure. At +3 that gave the state that counts, whose gain on relaxing is from there.", "With r²SCAN+rVV10, VASP also relaxed the states that are stable or nearly so in a larger supercell, of 120 atoms whose images lie 16.7 Å apart, and corrected them likewise. That changed their energies by +0.53 eV at +5, +0.22 eV at +4, −0.03 eV at +3, −0.07 eV at +2, +0.22 eV at +1, +0.07 eV at 0 and +0.14 eV at −1. In that cell they and the perfect crystal were last relaxed with four k-points in place of one, which by itself changed their energies by up to 0.03 eV. DD-RSH-CAM wasn't run in that cell, and its energies at those charges are given the same changes. A still larger cell might move a level by up to as much again, either way. Any other charge takes the change of the nearest one that was repeated.", "As the Fermi level rises through the gap, the defect's charge goes from +5 to +3, then +2, then −1. (+5/+3) lies 0.56 eV above the valence-band top and 0.81 eV below the conduction-band bottom. It takes more than one electron at once (negative U), and there the charge +4 lies 0.16 eV higher. (+3/+2) lies 1.02 eV above the valence-band top and 0.35 eV below the conduction-band bottom. (+2/−1) lies 1.09 eV above the valence-band top and 0.28 eV below the conduction-band bottom. It takes more than one electron at once (negative U), and there the charge +1 lies 0.04 eV higher and 0 lies 0.32 eV higher.", "Counting from the valence-band top, the study from r²SCAN+rVV10's energies, in HSE06's gap of 1.4 eV, has (+5/+3) at 0.56 eV; (+3/−1) at 1.05 eV. That puts (+5/+3) 0.86 eV and (+3/−1) 0.36 eV below HSE06's conduction-band bottom.", "At a charge of +3, it has 5 Se at 2.40 to 2.86 Å and 1 Sb at 2.82 Å, and one Sb atom has moved 2.1 Å away from it. At a charge of +2, with one unpaired electron and 60% of the atoms' spin on one Ta, it has 5 Se at 2.42 to 2.86 Å and 1 Sb at 2.82 Å, and one Sb atom has moved 2.2 Å away from it. At a charge of +5, it has 5 Se at 2.39 to 2.65 Å and 1 Sb at 2.88 Å, and one Sb atom has moved 0.8 Å away from it. At a charge of −1, it has 4 Se at 2.36 to 2.70 Å and 1 Sb at 2.82 Å, and 2 Sb atoms have moved 1.1 Å away from it.", "At a charge of +1 it can rearrange, but the best such structure that was found misses being stable by 0.04 eV where it comes nearest: it has 4 Se at 2.35 to 2.57 Å and 1 Sb at 2.79 Å, and one Sb atom has moved 1.9 Å away from it.", "The defect's own relaxation in DD-RSH-CAM gained 0.05 eV at +5, 0.05 eV at +4, 0.02 eV at +3, 0.07 eV at +2, 0.04 eV at +1, 0.03 eV at 0 and 0.06 eV at −1.", "The following capture's numbers are only for information, and aren't settled, since one of its two states isn't counted as stable. At a charge of +4 the defect can capture a hole from the valence-band top, which frees 0.72 eV. The atoms then move, by 5.5 amu^½ Å in mass-weighted distance, and give 0.38 eV to phonons, so the emission peaks at 0.34 eV. Of that relaxation, 0.29 eV is the correction for the cell's size, mostly for the ions' polarisation beyond it. The motion and its forces are only those within the cell. By the forces that set off that motion, the phonons' mean energy is 21 meV, and so the Huang–Rhys factor is 18. That makes the band 0.21 eV wide at half its height in the cold, and 0.34 eV at 300 K. The two states' parabolas cross 0.08 eV up, which is the classical barrier to capture without light. Any error in DD-RSH-CAM's gap passes into these energies. This capture is at the level (+5/+4), 0.72 eV above the valence-band top and 0.65 eV below the conduction-band bottom. That isn't among the levels above, since the state at a charge of +4 misses being stable by 0.16 eV where it comes nearest. In that state, with one unpaired electron and 65% of the atoms' spin on one Ta, it has 5 Se at 2.38 to 2.71 Å and 1 Sb at 2.90 Å, and one Sb atom has moved 0.7 Å away from it.", "Where Ta has a partly filled d or f shell, its levels are less sure, since its starting structures and spins come mostly from semilocal functionals, and a hybrid too can misplace such a shell. At a charge of +5 the correction for the cell's size is −0.1 eV. It takes the charge as a point, and hasn't been tested here at so high a charge, so what rests on that state is less sure than usual. The study stops at a charge of −1, though the defect may have room for more electrons. So a level may be missing where the Fermi level is high. Runs beyond it were made, but some didn't settle or moved atoms too far out for this cell.", "At a charge of +3 and +2 it has pushed one Sb so far that it may have taken that atom's site, and left that atom as the interstitial. The two may then cost less apart."]}, "run_times": ["HSE06 single point, with a search for lower states, in our DFT code, 2 runs (60 to 61 atoms): 168 to 223 s each on 8 vCPUs (AMD EPYC).", "HSE06 relaxation, with a search for lower states, in our DFT code, 10 runs (60 to 61 atoms): 258 to 1,519 s each on 8 vCPUs (AMD EPYC, Intel Xeon).", "HSE06 band edges of the host in our DFT code (20 atoms): 21 s on 16 vCPUs (AMD EPYC).", "HSE06 relaxation of the host's own cell in our DFT code (20 atoms): 90 s on 8 vCPUs (AMD EPYC).", "HSE06 band edges of the host in our DFT code (20 atoms): 42 s on 8 vCPUs (Intel Xeon).", "DD-RSH-CAM single point, with a search for lower states, in our DFT code, 2 runs (60 to 61 atoms): 182 to 271 s each on 8 vCPUs (AMD EPYC, Intel Xeon).", "DD-RSH-CAM relaxation, with a search for lower states, in our DFT code, 9 runs (60 to 61 atoms): 269 to 3,811 s each on 8 vCPUs (AMD EPYC, Intel Xeon).", "DD-RSH-CAM band edges of the host in our DFT code (20 atoms): 33 s on 16 vCPUs (AMD EPYC).", "DD-RSH-CAM relaxation of the host's own cell in our DFT code (20 atoms): 147 s on 8 vCPUs (AMD EPYC).", "DD-RSH-CAM band edges of the host in our DFT code (20 atoms): 92 s on 8 vCPUs (AMD EPYC).", "HSE06 relaxation, with a search for lower states, in our DFT code (61 atoms): 16 s on one H100.", "DD-RSH-CAM relaxation, with a search for lower states, in our DFT code (61 atoms): 25 s on one H100.", "HSE06 single point of a reference in our DFT code (1 atoms): 13 s on 8 vCPUs (AMD EPYC).", "r²SCAN+rVV10 single point, with a search for lower states, in our DFT code, 4 runs (60 to 61 atoms): 70 to 135 s each on 8 vCPUs (AMD EPYC, AMD EPYC 9755, Intel Xeon).", "r²SCAN+rVV10 single point of a reference in our DFT code (1 atoms): 7 s on 8 vCPUs (Intel Xeon).", "G₀W₀ of the host in our DFT code (20 atoms): 87 s on 16 vCPUs (Intel Xeon).", "G₀W₀ of a doped supercell in our DFT code, 3 runs (61 atoms): 126 to 347 s each on 16 vCPUs (AMD EPYC 9755, Intel Xeon)."]}